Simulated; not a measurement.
{"formula": "BaTi2F10", "space_group": "C2/c", "property": "spin–orbit splittings at the band edges", "method": {"name": "r²SCAN with spin–orbit coupling", "program": "dft", "known_error": "In our tests on 11 semiconductors with no atom heavier than tellurium, r²SCAN's split-off energies were typically 5% under the measured ones (in Carrier and Wei, arXiv:cond-mat/0403409), while its gaps are usually too narrow, and its spin splittings have had only one test against measurement (Sakano et al., arXiv:1205.3005)."}, "notes": ["The bands, and so the gap, were made self-consistent with spin–orbit coupling, with no atom moved.", "The crystal has an inversion, which with time reversal keeps every level twofold, so no band's spins are split.", "Coordinates of k are in the reciprocal axes of the conventional cell.", "The remaining notes are on the crystal's structure and ground state.", "The gap of a halide in r²SCAN is typically 25 to 35% too narrow, by our tests."], "structure": {"cell": {"a": 6.016, "b": 14.763, "c": 8.387, "beta": 107.08}, "sites": [["Ba", "4e", 0, 0.0763, 0.25], ["Ti", "8f", 0.1936, 0.343, 0.1061], ["F", "4e", 0, 0.294, 0.25], ["F", "4e", 0, 0.8026, 0.25], ["F", "8f", 0.0814, 0.3607, 0.552], ["F", "8f", 0.1621, 0.208, 0.0757], ["F", "8f", 0.1835, 0.059, 0.9854], ["F", "8f", 0.2258, 0.4294, 0.2674]], "relaxed_in": "r²SCAN", "starting_structure": "a guess, made by putting other elements into another crystal's structure, and relaxing or resizing it with learned potentials"}, "values": {"r²SCAN_gap_without_the_coupling_eV": 4.58, "r²SCAN_gap_with_the_coupling_eV": 4.58, "valence_top_at": "near k = (0.25, 0.08, −0.58)", "conduction_bottom_at": "Γ", "valence_spin_splitting_meV": 0, "valence_spin_splitting_coefficient_α_eV_Å": 0, "conduction_spin_splitting_meV": 0, "conduction_spin_splitting_coefficient_α_eV_Å": 0}, "ground_state": {"method": "r²SCAN", "program": "dft", "energy_above_hull_meV_per_atom": 32, "magnetic_order": "none"}, "notes_on_the_results": {"notes": ["Without the coupling, neither edge is a threefold level that lies clear of the other bands, so no split-off energy is given."]}, "run_times": {"this_property": ["r²SCAN+SOC single point with band energies (26 atoms, 40 k-points, with a search for the band edges over many further k-points): 32 s on 16 vCPUs (AMD EPYC)."]}}